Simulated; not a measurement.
{"material": "amorphous La₀.₉Zr₀.₁O₁.₅₅ on 4H-SiC", "family": "amorphous insulators on GaN and silicon carbide", "design": {"channel": "4H-SiC", "host": "La", "guest": "Zr", "share": 0.1, "nitrogen": 0}, "what": "one periodic stack of amorphous La₀.₉Zr₀.₁O₁.₅₅ and 4H-SiC(0001), with two interfaces", "formula": "La30Zr3C120H24O63Si120", "method": "Quenched from the melt with the learned potential PET-MAD, and partly relaxed in r²SCAN with the channel's inner planes held. The barriers use this stack's line-up, HSE06 edges for the channel, and dielectric-dependent PBE0 edges for the vibrating glass. The channel is two mirrored halves, whose backs are capped with hydrogen and face each other across a gap.", "check_against_measurements": {"summary": "Barriers for holes were compared with 18 photoemission values from three groups, mostly of simple oxides on GaN. A change of insulator within one group's values was 0.63 eV off, against 1.03 eV for predicting no change, but among the metal oxides alone it was hardly better than predicting no change. Barriers for electrons failed the same check (1.6 eV off, no better than no change), and oxynitrides, the interface's own dipole and the other properties are unchecked.", "properties": {"barrier for holes": {"bar": "missed, with an error in a change of 0.63 eV, where 0.5 was allowed and predicting no change gives 1.03", "least_change_taken_as_resolved": "0.65 eV"}}, "failed": {"barrier for electrons": "an error in a change of 1.63 eV, against a bar of 0.50 and 1.60 for predicting no change"}}, "known_limit": "Against 12 measured cases on GaN and SiC, ten of this method's conduction edges were within about 0.8 eV, as often high as low. MgO's was about 3 eV too low, and that of an oxide of Al and Ti 1.5 eV too high. So a change in the barrier for electrons between insulators was no better than predicting none.", "caveats": ["By our own rule, a cell is partly crystallised if its cations' strongest Bragg peak is over half a perfect crystal's. Glassy ones have 0.15 to 0.4 of it, and some lie between.", "The hybrid's gaps of these glasses can miss those of real films by about 2 eV either way. Silica's is 9.9 eV against a measured 8.9 (Afanas'ev and Stesmans, 2000), and MgO's barriers on GaN are 2.3 eV for holes and 0.1 for electrons, against a measured 1.2 and 2.8 (Supardan and colleagues, 2019)."], "quench_ps": 13.8, "partly_crystallised": false, "strongest_bragg_peak_of_the_cations": 0.369, "barriers_ev": {"electrons": 0.505, "holes": 1.474}, "r2scan_gap_at_one_k_point_ev": 1.815, "largest_force_left_ev_angstrom": 0.152, "structure_from_learned_potential": {"lattice_angstrom": [[9.228, 5.328, 0.0], [-9.228, 5.328, 0.0], [0.0, 0.0, 46.179]], "sites_fractional": [["Si", 0.9989, 0.5017, 0.5943], ["Si", 0.1637, 0.8335, 0.5932], ["Si", 0.0017, 0.0003, 0.5883], ["Si", 0.1686, 0.332, 0.5949], ["Si", 0.3298, 0.6649, 0.5949], ["Si", 0.3335, 0.1624, 0.5948], ["Si", 0.4998, 0.4981, 0.5957], ["Si", 0.6685, 0.8333, 0.5942], ["Si", 0.5013, 0.9999, 0.5948], ["Si", 0.6664, 0.3319, 0.5946], ["Si", 0.8318, 0.6676, 0.5917], ["Si", 0.838, 0.1667, 0.5933], ["C", 0.1653, 0.6667, 0.58], ["C", 0.3346, 0.9983, 0.5801], ["C", 0.1699, 0.1676, 0.5796], ["C", 0.3338, 0.4995, 0.5809], ["C", 0.4999, 0.8325, 0.5811], ["C", 0.4999, 0.3317, 0.581], ["C", 0.6638, 0.6655, 0.5798], ["C", 0.833, 0.9997, 0.579], ["C", 0.6688, 0.1663, 0.5806], ["C", 0.8313, 0.4986, 0.58], ["C", 0.9991, 0.8324, 0.578], ["C", 0.0024, 0.3346, 0.5805], ["Si", 0.1666, 0.6665, 0.5393], ["Si", 0.334, 0.9997, 0.5393], ["Si", 0.1677, 0.1673, 0.5387], ["Si", 0.3335, 0.5001, 0.5397], ["Si", 0.4996, 0.8329, 0.5397], ["Si", 0.5001, 0.3333, 0.5397], ["Si", 0.6651, 0.666, 0.5391], ["Si", 0.833, 0.9998, 0.5383], ["Si", 0.6668, 0.1667, 0.5394], ["Si", 0.8327, 0.4992, 0.5391], ["Si", 0.0, 0.8332, 0.5378], ["Si", 0.0007, 0.334, 0.5394], ["C", 0.1667, 0.5, 0.5254], ["C", 0.3333, 0.8333, 0.5254], ["C", 0.1667, 1.0, 0.5254], ["C", 0.3333, 0.3333, 0.5254], ["C", 0.5, 0.6667, 0.5254], ["C", 0.5, 0.1667, 0.5254], ["C", 0.6667, 0.5, 0.5254], ["C", 0.8333, 0.8333, 0.5254], ["C", 0.6667, 1.0, 0.5254], ["C", 0.8333, 0.3333, 0.5254], ["C", 0.0, 0.6667, 0.5254], ["C", 0.0, 0.1667, 0.5254], ["Si", 0.1667, 0.5, 0.4844], ["Si", 0.3333, 0.8333, 0.4844], ["Si", 0.1667, 1.0, 0.4844], ["Si", 0.3333, 0.3333, 0.4844], ["Si", 0.5, 0.6667, 0.4844], ["Si", 0.5, 0.1667, 0.4844], ["Si", 0.6667, 0.5, 0.4844], ["Si", 0.8333, 0.8333, 0.4844], ["Si", 0.6667, 1.0, 0.4844], ["Si", 0.8333, 0.3333, 0.4844], ["Si", 0.0, 0.6667, 0.4844], ["Si", 0.0, 0.1667, 0.4844], ["C", 0.1667, 0.6667, 0.4707], ["C", 0.3333, 0.0, 0.4707], ["C", 0.1667, 0.1667, 0.4707], ["C", 0.3333, 0.5, 0.4707], ["C", 0.5, 0.8333, 0.4707], ["C", 0.5, 0.3333, 0.4707], ["C", 0.6667, 0.6667, 0.4707], ["C", 0.8333, 0.0, 0.4707], ["C", 0.6667, 0.1667, 0.4707], ["C", 0.8333, 0.5, 0.4707], ["C", 0.0, 0.8333, 0.4707], ["C", 0.0, 0.3333, 0.4707], ["Si", 0.1667, 0.6667, 0.4298], ["Si", 0.3333, 0.0, 0.4298], ["Si", 0.1667, 0.1667, 0.4298], ["Si", 0.3333, 0.5, 0.4298], ["Si", 0.5, 0.8333, 0.4298], ["Si", 0.5, 0.3333, 0.4298], ["Si", 0.6667, 0.6667, 0.4298], ["Si", 0.8333, 0.0, 0.4298], ["Si", 0.6667, 0.1667, 0.4298], ["Si", 0.8333, 0.5, 0.4298], ["Si", 0.0, 0.8333, 0.4298], ["Si", 0.0, 0.3333, 0.4298], ["C", 1.0, 0.5, 0.4163], ["C", 0.1667, 0.8333, 0.4163], ["C", 0.0, 0.0, 0.4163], ["C", 0.1667, 0.3333, 0.4163], ["C", 0.3333, 0.6667, 0.4163], ["C", 0.3333, 0.1667, 0.4163], ["C", 0.5, 0.5, 0.4163], ["C", 0.6667, 0.8333, 0.4163], ["C", 0.5, 1.0, 0.4163], ["C", 0.6667, 0.3333, 0.4163], ["C", 0.8333, 0.6667, 0.4163], ["C", 0.8333, 0.1667, 0.4163], ["Si", 1.0, 0.5, 0.3753], ["Si", 0.1667, 0.8333, 0.3753], ["Si", 0.0, 0.0, 0.3753], ["Si", 0.1667, 0.3333, 0.3753], ["Si", 0.3333, 0.6667, 0.3753], ["Si", 0.3333, 0.1667, 0.3753], ["Si", 0.5, 0.5, 0.3753], ["Si", 0.6667, 0.8333, 0.3753], ["Si", 0.5, 1.0, 0.3753], ["Si", 0.6667, 0.3333, 0.3753], ["Si", 0.8333, 0.6667, 0.3753], ["Si", 0.8333, 0.1667, 0.3753], ["C", 0.1667, 0.6667, 0.3617], ["C", 0.3333, 0.0, 0.3617], ["C", 0.1667, 0.1667, 0.3617], ["C", 0.3333, 0.5, 0.3617], ["C", 0.5, 0.8333, 0.3617], ["C", 0.5, 0.3333, 0.3617], ["C", 0.6667, 0.6667, 0.3617], ["C", 0.8333, 0.0, 0.3617], ["C", 0.6667, 0.1667, 0.3617], ["C", 0.8333, 0.5, 0.3617], ["C", 0.0, 0.8333, 0.3617], ["C", 0.0, 0.3333, 0.3617], ["H", 0.1667, 0.6667, 0.3385], ["H", 0.3333, 0.0, 0.3385], ["H", 0.1667, 0.1667, 0.3385], ["H", 0.3333, 0.5, 0.3385], ["H", 0.5, 0.8333, 0.3385], ["H", 0.5, 0.3333, 0.3385], ["H", 0.6667, 0.6667, 0.3385], ["H", 0.8333, 0.0, 0.3385], ["H", 0.6667, 0.1667, 0.3385], ["H", 0.8333, 0.5, 0.3385], ["H", 0.0, 0.8333, 0.3385], ["H", 0.0, 0.3333, 0.3385], ["Si", 0.0022, 0.5005, 0.0001], ["Si", 0.1665, 0.8333, 0.0043], ["Si", 0.001, 0.0005, 0.9973], ["Si", 0.1711, 0.3368, 0.9989], ["Si", 0.335, 0.6677, 0.0001], ["Si", 0.3314, 0.1678, 0.9997], ["Si", 0.5035, 0.5074, 0.9985], ["Si", 0.6672, 0.8402, 0.9997], ["Si", 0.4944, 0.9997, 0.0001], ["Si", 0.6679, 0.3349, 0.9973], ["Si", 0.835, 0.6644, 0.9995], ["Si", 0.8353, 0.1694, 0.9987], ["C", 0.1683, 0.6667, 0.0144], ["C", 0.3325, 0.0031, 0.0148], ["C", 0.1653, 0.1668, 0.0129], ["C", 0.3359, 0.5023, 0.0136], ["C", 0.4992, 0.8355, 0.0138], ["C", 0.5012, 0.3362, 0.0121], ["C", 0.67, 0.6717, 0.0129], ["C", 0.8365, 0.0035, 0.0128], ["C", 0.666, 0.1673, 0.0123], ["C", 0.8333, 0.4984, 0.0134], ["C", 0.9984, 0.8341, 0.0135], ["C", 0.0021, 0.3339, 0.0133], ["Si", 0.1669, 0.6665, 0.055], ["Si", 0.3331, 0.0006, 0.0552], ["Si", 0.166, 0.1666, 0.0539], ["Si", 0.3339, 0.5001, 0.0543], ["Si", 0.5001, 0.8337, 0.0545], ["Si", 0.5005, 0.3341, 0.0536], ["Si", 0.6672, 0.6675, 0.054], ["Si", 0.8344, 0.0009, 0.0539], ["Si", 0.6668, 0.1672, 0.0537], ["Si", 0.8326, 0.4991, 0.0541], ["Si", 0.9996, 0.8337, 0.0545], ["Si", 0.0002, 0.3329, 0.0541], ["C", 0.1667, 0.5, 0.068], ["C", 0.3333, 0.8333, 0.068], ["C", 0.1667, 1.0, 0.068], ["C", 0.3333, 0.3333, 0.068], ["C", 0.5, 0.6667, 0.068], ["C", 0.5, 0.1667, 0.068], ["C", 0.6667, 0.5, 0.068], ["C", 0.8333, 0.8333, 0.068], ["C", 0.6667, 1.0, 0.068], ["C", 0.8333, 0.3333, 0.068], ["C", 0.0, 0.6667, 0.068], ["C", 0.0, 0.1667, 0.068], ["Si", 0.1667, 0.5, 0.109], ["Si", 0.3333, 0.8333, 0.109], ["Si", 0.1667, 1.0, 0.109], ["Si", 0.3333, 0.3333, 0.109], ["Si", 0.5, 0.6667, 0.109], ["Si", 0.5, 0.1667, 0.109], ["Si", 0.6667, 0.5, 0.109], ["Si", 0.8333, 0.8333, 0.109], ["Si", 0.6667, 1.0, 0.109], ["Si", 0.8333, 0.3333, 0.109], ["Si", 0.0, 0.6667, 0.109], ["Si", 0.0, 0.1667, 0.109], ["C", 0.1667, 0.6667, 0.1227], ["C", 0.3333, 0.0, 0.1227], ["C", 0.1667, 0.1667, 0.1227], ["C", 0.3333, 0.5, 0.1227], ["C", 0.5, 0.8333, 0.1227], ["C", 0.5, 0.3333, 0.1227], ["C", 0.6667, 0.6667, 0.1227], ["C", 0.8333, 0.0, 0.1227], ["C", 0.6667, 0.1667, 0.1227], ["C", 0.8333, 0.5, 0.1227], ["C", 0.0, 0.8333, 0.1227], ["C", 0.0, 0.3333, 0.1227], ["Si", 0.1667, 0.6667, 0.1636], ["Si", 0.3333, 0.0, 0.1636], ["Si", 0.1667, 0.1667, 0.1636], ["Si", 0.3333, 0.5, 0.1636], ["Si", 0.5, 0.8333, 0.1636], ["Si", 0.5, 0.3333, 0.1636], ["Si", 0.6667, 0.6667, 0.1636], ["Si", 0.8333, 0.0, 0.1636], ["Si", 0.6667, 0.1667, 0.1636], ["Si", 0.8333, 0.5, 0.1636], ["Si", 0.0, 0.8333, 0.1636], ["Si", 0.0, 0.3333, 0.1636], ["C", 1.0, 0.5, 0.1771], ["C", 0.1667, 0.8333, 0.1771], ["C", 0.0, 0.0, 0.1771], ["C", 0.1667, 0.3333, 0.1771], ["C", 0.3333, 0.6667, 0.1771], ["C", 0.3333, 0.1667, 0.1771], ["C", 0.5, 0.5, 0.1771], ["C", 0.6667, 0.8333, 0.1771], ["C", 0.5, 1.0, 0.1771], ["C", 0.6667, 0.3333, 0.1771], ["C", 0.8333, 0.6667, 0.1771], ["C", 0.8333, 0.1667, 0.1771], ["Si", 1.0, 0.5, 0.2181], ["Si", 0.1667, 0.8333, 0.2181], ["Si", 0.0, 0.0, 0.2181], ["Si", 0.1667, 0.3333, 0.2181], ["Si", 0.3333, 0.6667, 0.2181], ["Si", 0.3333, 0.1667, 0.2181], ["Si", 0.5, 0.5, 0.2181], ["Si", 0.6667, 0.8333, 0.2181], ["Si", 0.5, 1.0, 0.2181], ["Si", 0.6667, 0.3333, 0.2181], ["Si", 0.8333, 0.6667, 0.2181], ["Si", 0.8333, 0.1667, 0.2181], ["C", 0.1667, 0.6667, 0.2318], ["C", 0.3333, 0.0, 0.2318], ["C", 0.1667, 0.1667, 0.2318], ["C", 0.3333, 0.5, 0.2318], ["C", 0.5, 0.8333, 0.2318], ["C", 0.5, 0.3333, 0.2318], ["C", 0.6667, 0.6667, 0.2318], ["C", 0.8333, 0.0, 0.2318], ["C", 0.6667, 0.1667, 0.2318], ["C", 0.8333, 0.5, 0.2318], ["C", 0.0, 0.8333, 0.2318], ["C", 0.0, 0.3333, 0.2318], ["H", 0.1667, 0.6667, 0.2549], ["H", 0.3333, 0.0, 0.2549], ["H", 0.1667, 0.1667, 0.2549], ["H", 0.3333, 0.5, 0.2549], ["H", 0.5, 0.8333, 0.2549], ["H", 0.5, 0.3333, 0.2549], ["H", 0.6667, 0.6667, 0.2549], ["H", 0.8333, 0.0, 0.2549], ["H", 0.6667, 0.1667, 0.2549], ["H", 0.8333, 0.5, 0.2549], ["H", 0.0, 0.8333, 0.2549], ["H", 0.0, 0.3333, 0.2549], ["La", 0.6312, 0.5796, 0.7272], ["O", 0.6694, 0.3249, 0.6307], ["La", 0.8865, 0.5037, 0.9281], ["O", 0.8155, 0.8137, 0.748], ["La", 0.2906, 0.8816, 0.6659], ["O", 0.1817, 0.3407, 0.9639], ["La", 0.5057, 0.6797, 0.663], ["O", 0.7472, 0.1208, 0.7567], ["O", 0.3139, 0.7993, 0.9136], ["La", 0.9567, 0.574, 0.7854], ["O", 0.3381, 0.8547, 0.8165], ["O", 0.7975, 0.2644, 0.8991], ["La", 0.8073, 0.0497, 0.8597], ["O", 0.8643, 0.2857, 0.8241], ["La", 0.9794, 0.243, 0.7874], ["O", 0.6227, 0.0556, 0.6898], ["O", 0.854, 0.3383, 0.6806], ["La", 0.1165, 0.4447, 0.6641], ["O", 0.9717, 0.4105, 0.7521], ["O", 0.4123, 0.4801, 0.7532], ["O", 0.8381, 0.6824, 0.6263], ["La", 0.6365, 0.0242, 0.9318], ["O", 0.7281, 0.7086, 0.6811], ["La", 0.2556, 0.196, 0.8631], ["O", 0.3321, 0.6666, 0.9651], ["O", 0.8354, 0.1714, 0.963], ["O", 0.5884, 0.0596, 0.852], ["La", 0.5284, 0.5847, 0.8685], ["La", 0.4425, 0.3561, 0.7922], ["O", 0.8281, 0.0032, 0.9098], ["O", 0.9238, 0.5396, 0.8528], ["O", 0.3211, 0.6634, 0.6301], ["La", 0.6942, 0.3252, 0.8611], ["O", 0.7189, 0.4683, 0.7635], ["O", 0.5009, 0.7974, 0.7791], ["O", 0.6857, 0.8432, 0.6292], ["O", 0.2004, 0.1945, 0.807], ["La", 0.581, 0.0379, 0.7967], ["O", 0.3315, 0.653, 0.8556], ["O", 0.671, 0.34, 0.9617], ["O", 0.4697, 0.9925, 0.9652], ["O", 0.6663, 0.8587, 0.9647], ["Zr", 0.3583, 0.6714, 0.8112], ["O", 0.993, 0.5038, 0.6293], ["La", 0.775, 0.7804, 0.9316], ["La", 0.9224, 0.9042, 0.654], ["O", 0.842, 0.1554, 0.6291], ["O", 0.1779, 0.9548, 0.8501], ["O", 0.8452, 0.6613, 0.9644], ["O", 0.4976, 0.5914, 0.8165], ["O", 0.0027, 0.9893, 0.9619], ["La", 0.0669, 0.9071, 0.7228], ["O", 0.3267, 0.4559, 0.688], ["La", 0.2084, 0.9267, 0.9387], ["La", 0.7369, 0.9547, 0.7213], ["Zr", 0.7003, 0.1718, 0.6546], ["O", 0.339, 0.4219, 0.9015], ["O", 0.0499, 0.219, 0.8701], ["O", 0.2751, 0.0538, 0.6948], ["O", 0.4374, 0.134, 0.7836], ["O", 0.1691, 0.3222, 0.6299], ["O", 0.9421, 0.7662, 0.8093], ["O", 0.6188, 0.392, 0.697], ["La", 0.3559, 0.8994, 0.8679], ["O", 0.512, 0.0105, 0.6305], ["La", 0.3105, 0.6129, 0.7342], ["O", 0.6825, 0.5069, 0.8977], ["O", 0.7498, 0.7985, 0.8536], ["O", 0.502, 0.4961, 0.631], ["O", 0.5283, 0.7357, 0.7151], ["O", 0.8071, 0.0119, 0.8081], ["O", 0.0133, 0.5058, 0.9655], ["La", 0.0245, 0.2339, 0.9274], ["O", 0.327, 0.1518, 0.6295], ["O", 0.1198, 0.7801, 0.7602], ["O", 0.9979, 0.7743, 0.9114], ["La", 0.9422, 0.7576, 0.862], ["O", 0.3239, 0.1549, 0.9645], ["Zr", 0.3249, 0.6173, 0.924], ["La", 0.8236, 0.5444, 0.6643], ["La", 0.7342, 0.7806, 0.7975], ["O", 0.018, 0.7736, 0.6833], ["O", 0.3536, 0.1057, 0.9011], ["La", 0.4743, 0.3411, 0.9321], ["O", 0.9518, 0.0227, 0.6973], ["O", 0.4891, 0.3443, 0.8446], ["O", 0.1462, 0.8395, 0.6276], ["O", 0.1598, 0.5124, 0.8026], ["O", 0.1125, 0.4893, 0.9087], ["O", 0.2473, 0.6696, 0.6903], ["La", 0.1954, 0.9588, 0.7985], ["La", 0.3815, 0.284, 0.6708], ["O", 0.5118, 0.5219, 0.9634], ["La", 0.0793, 0.4493, 0.8587], ["La", 0.7445, 0.3022, 0.7291], ["O", 0.5331, 0.73, 0.9087]]}, "structure_after_r2scan": {"lattice_angstrom": [[9.228, 5.328, 0.0], [-9.228, 5.328, 0.0], [0.0, 0.0, 46.179]], "sites_fractional": [["Si", 0.9977, 0.5021, 0.5939], ["Si", 0.1642, 0.8327, 0.5929], ["Si", 0.0015, 0.9998, 0.5836], ["Si", 0.1669, 0.331, 0.5944], ["Si", 0.3281, 0.6638, 0.5945], ["Si", 0.3324, 0.1605, 0.5945], ["Si", 0.4976, 0.4966, 0.5956], ["Si", 0.6634, 0.8296, 0.5942], ["Si", 0.4989, 0.998, 0.5948], ["Si", 0.6643, 0.3306, 0.5946], ["Si", 0.8289, 0.6665, 0.5918], ["Si", 0.837, 0.1669, 0.5936], ["C", 0.1642, 0.666, 0.5797], ["C", 0.3337, 0.9975, 0.5798], ["C", 0.1687, 0.1664, 0.5793], ["C", 0.3322, 0.4981, 0.5807], ["C", 0.4982, 0.8316, 0.5808], ["C", 0.4982, 0.3305, 0.581], ["C", 0.6617, 0.6642, 0.5797], ["C", 0.8321, 0.9983, 0.5798], ["C", 0.6676, 0.165, 0.5808], ["C", 0.8297, 0.4984, 0.58], ["C", 0.9981, 0.8317, 0.578], ["C", 0.0007, 0.3338, 0.5805], ["Si", 0.1668, 0.6665, 0.5392], ["Si", 0.3344, 0.9995, 0.5393], ["Si", 0.1683, 0.1677, 0.538], ["Si", 0.3333, 0.5001, 0.5398], ["Si", 0.4989, 0.8324, 0.5397], ["Si", 0.5001, 0.3329, 0.5398], ["Si", 0.6642, 0.6652, 0.5392], ["Si", 0.8321, 0.9995, 0.538], ["Si", 0.6667, 0.1669, 0.5395], ["Si", 0.8319, 0.4989, 0.5392], ["Si", 0.9998, 0.8324, 0.5374], ["Si", 0.0003, 0.3343, 0.5395], ["C", 0.1667, 0.5, 0.5254], ["C", 0.3333, 0.8333, 0.5254], ["C", 0.1667, 1.0, 0.5254], ["C", 0.3333, 0.3333, 0.5254], ["C", 0.5, 0.6667, 0.5254], ["C", 0.5, 0.1667, 0.5254], ["C", 0.6667, 0.5, 0.5254], ["C", 0.8333, 0.8333, 0.5254], ["C", 0.6667, 1.0, 0.5254], ["C", 0.8333, 0.3333, 0.5254], ["C", 0.0, 0.6667, 0.5254], ["C", 0.0, 0.1667, 0.5254], ["Si", 0.1667, 0.5, 0.4844], ["Si", 0.3333, 0.8333, 0.4844], ["Si", 0.1667, 1.0, 0.4844], ["Si", 0.3333, 0.3333, 0.4844], ["Si", 0.5, 0.6667, 0.4844], ["Si", 0.5, 0.1667, 0.4844], ["Si", 0.6667, 0.5, 0.4844], ["Si", 0.8333, 0.8333, 0.4844], ["Si", 0.6667, 1.0, 0.4844], ["Si", 0.8333, 0.3333, 0.4844], ["Si", 0.0, 0.6667, 0.4844], ["Si", 0.0, 0.1667, 0.4844], ["C", 0.1667, 0.6667, 0.4707], ["C", 0.3333, 0.0, 0.4707], ["C", 0.1667, 0.1667, 0.4707], ["C", 0.3333, 0.5, 0.4707], ["C", 0.5, 0.8333, 0.4707], ["C", 0.5, 0.3333, 0.4707], ["C", 0.6667, 0.6667, 0.4707], ["C", 0.8333, 0.0, 0.4707], ["C", 0.6667, 0.1667, 0.4707], ["C", 0.8333, 0.5, 0.4707], ["C", 0.0, 0.8333, 0.4707], ["C", 0.0, 0.3333, 0.4707], ["Si", 0.1667, 0.6667, 0.4298], ["Si", 0.3333, 0.0, 0.4298], ["Si", 0.1667, 0.1667, 0.4298], ["Si", 0.3333, 0.5, 0.4298], ["Si", 0.5, 0.8333, 0.4298], ["Si", 0.5, 0.3333, 0.4298], ["Si", 0.6667, 0.6667, 0.4298], ["Si", 0.8333, 0.0, 0.4298], ["Si", 0.6667, 0.1667, 0.4298], ["Si", 0.8333, 0.5, 0.4298], ["Si", 0.0, 0.8333, 0.4298], ["Si", 0.0, 0.3333, 0.4298], ["C", 1.0, 0.5, 0.4163], ["C", 0.1667, 0.8333, 0.4163], ["C", 0.0, 0.0, 0.4163], ["C", 0.1667, 0.3333, 0.4163], ["C", 0.3333, 0.6667, 0.4163], ["C", 0.3333, 0.1667, 0.4163], ["C", 0.5, 0.5, 0.4163], ["C", 0.6667, 0.8333, 0.4163], ["C", 0.5, 1.0, 0.4163], ["C", 0.6667, 0.3333, 0.4163], ["C", 0.8333, 0.6667, 0.4163], ["C", 0.8333, 0.1667, 0.4163], ["Si", 1.0, 0.5, 0.3753], ["Si", 0.1667, 0.8333, 0.3753], ["Si", 0.0, 0.0, 0.3753], ["Si", 0.1667, 0.3333, 0.3753], ["Si", 0.3333, 0.6667, 0.3753], ["Si", 0.3333, 0.1667, 0.3753], ["Si", 0.5, 0.5, 0.3753], ["Si", 0.6667, 0.8333, 0.3753], ["Si", 0.5, 1.0, 0.3753], ["Si", 0.6667, 0.3333, 0.3753], ["Si", 0.8333, 0.6667, 0.3753], ["Si", 0.8333, 0.1667, 0.3753], ["C", 0.1667, 0.6667, 0.3617], ["C", 0.3333, 0.0, 0.3617], ["C", 0.1667, 0.1667, 0.3617], ["C", 0.3333, 0.5, 0.3617], ["C", 0.5, 0.8333, 0.3617], ["C", 0.5, 0.3333, 0.3617], ["C", 0.6667, 0.6667, 0.3617], ["C", 0.8333, 0.0, 0.3617], ["C", 0.6667, 0.1667, 0.3617], ["C", 0.8333, 0.5, 0.3617], ["C", 0.0, 0.8333, 0.3617], ["C", 0.0, 0.3333, 0.3617], ["H", 0.1667, 0.6667, 0.3385], ["H", 0.3333, 0.0, 0.3385], ["H", 0.1667, 0.1667, 0.3385], ["H", 0.3333, 0.5, 0.3385], ["H", 0.5, 0.8333, 0.3385], ["H", 0.5, 0.3333, 0.3385], ["H", 0.6667, 0.6667, 0.3385], ["H", 0.8333, 0.0, 0.3385], ["H", 0.6667, 0.1667, 0.3385], ["H", 0.8333, 0.5, 0.3385], ["H", 0.0, 0.8333, 0.3385], ["H", 0.0, 0.3333, 0.3385], ["Si", 0.0011, 0.5003, 0.0004], ["Si", 0.1654, 0.8326, 0.0099], ["Si", 0.0003, 0.0029, 0.9975], ["Si", 0.171, 0.3392, 0.9988], ["Si", 0.3373, 0.6708, 0.0003], ["Si", 0.3303, 0.1678, 0.9996], ["Si", 0.499, 0.5034, 0.9983], ["Si", 0.6682, 0.8363, 0.0], ["Si", 0.4985, 0.0015, 0.0007], ["Si", 0.671, 0.3356, 0.9984], ["Si", 0.8337, 0.6615, 0.9999], ["Si", 0.8327, 0.1665, 0.9987], ["C", 0.1688, 0.6673, 0.0145], ["C", 0.3321, 0.002, 0.0146], ["C", 0.1656, 0.1687, 0.0127], ["C", 0.3351, 0.5034, 0.0137], ["C", 0.5015, 0.8363, 0.014], ["C", 0.5009, 0.3351, 0.0119], ["C", 0.6678, 0.6672, 0.0127], ["C", 0.8354, 0.0016, 0.0132], ["C", 0.6667, 0.1678, 0.0131], ["C", 0.8346, 0.4989, 0.0142], ["C", 0.9985, 0.8345, 0.0132], ["C", 0.0011, 0.3332, 0.0129], ["Si", 0.1671, 0.6658, 0.0557], ["Si", 0.3338, 0.0011, 0.0557], ["Si", 0.1658, 0.1675, 0.0537], ["Si", 0.3341, 0.5003, 0.0542], ["Si", 0.501, 0.8338, 0.0545], ["Si", 0.5002, 0.3343, 0.0535], ["Si", 0.6661, 0.6659, 0.0538], ["Si", 0.8342, 0.001, 0.0539], ["Si", 0.6674, 0.167, 0.0539], ["Si", 0.8325, 0.4987, 0.0544], ["Si", 0.9986, 0.8338, 0.0552], ["Si", 0.9996, 0.3324, 0.0539], ["C", 0.1667, 0.5, 0.068], ["C", 0.3333, 0.8333, 0.068], ["C", 0.1667, 1.0, 0.068], ["C", 0.3333, 0.3333, 0.068], ["C", 0.5, 0.6667, 0.068], ["C", 0.5, 0.1667, 0.068], ["C", 0.6667, 0.5, 0.068], ["C", 0.8333, 0.8333, 0.068], ["C", 0.6667, 1.0, 0.068], ["C", 0.8333, 0.3333, 0.068], ["C", 0.0, 0.6667, 0.068], ["C", 0.0, 0.1667, 0.068], ["Si", 0.1667, 0.5, 0.109], ["Si", 0.3333, 0.8333, 0.109], ["Si", 0.1667, 1.0, 0.109], ["Si", 0.3333, 0.3333, 0.109], ["Si", 0.5, 0.6667, 0.109], ["Si", 0.5, 0.1667, 0.109], ["Si", 0.6667, 0.5, 0.109], ["Si", 0.8333, 0.8333, 0.109], ["Si", 0.6667, 1.0, 0.109], ["Si", 0.8333, 0.3333, 0.109], ["Si", 0.0, 0.6667, 0.109], ["Si", 0.0, 0.1667, 0.109], ["C", 0.1667, 0.6667, 0.1227], ["C", 0.3333, 0.0, 0.1227], ["C", 0.1667, 0.1667, 0.1227], ["C", 0.3333, 0.5, 0.1227], ["C", 0.5, 0.8333, 0.1227], ["C", 0.5, 0.3333, 0.1227], ["C", 0.6667, 0.6667, 0.1227], ["C", 0.8333, 0.0, 0.1227], ["C", 0.6667, 0.1667, 0.1227], ["C", 0.8333, 0.5, 0.1227], ["C", 0.0, 0.8333, 0.1227], ["C", 0.0, 0.3333, 0.1227], ["Si", 0.1667, 0.6667, 0.1636], ["Si", 0.3333, 0.0, 0.1636], ["Si", 0.1667, 0.1667, 0.1636], ["Si", 0.3333, 0.5, 0.1636], ["Si", 0.5, 0.8333, 0.1636], ["Si", 0.5, 0.3333, 0.1636], ["Si", 0.6667, 0.6667, 0.1636], ["Si", 0.8333, 0.0, 0.1636], ["Si", 0.6667, 0.1667, 0.1636], ["Si", 0.8333, 0.5, 0.1636], ["Si", 0.0, 0.8333, 0.1636], ["Si", 0.0, 0.3333, 0.1636], ["C", 1.0, 0.5, 0.1771], ["C", 0.1667, 0.8333, 0.1771], ["C", 0.0, 0.0, 0.1771], ["C", 0.1667, 0.3333, 0.1771], ["C", 0.3333, 0.6667, 0.1771], ["C", 0.3333, 0.1667, 0.1771], ["C", 0.5, 0.5, 0.1771], ["C", 0.6667, 0.8333, 0.1771], ["C", 0.5, 1.0, 0.1771], ["C", 0.6667, 0.3333, 0.1771], ["C", 0.8333, 0.6667, 0.1771], ["C", 0.8333, 0.1667, 0.1771], ["Si", 1.0, 0.5, 0.2181], ["Si", 0.1667, 0.8333, 0.2181], ["Si", 0.0, 0.0, 0.2181], ["Si", 0.1667, 0.3333, 0.2181], ["Si", 0.3333, 0.6667, 0.2181], ["Si", 0.3333, 0.1667, 0.2181], ["Si", 0.5, 0.5, 0.2181], ["Si", 0.6667, 0.8333, 0.2181], ["Si", 0.5, 1.0, 0.2181], ["Si", 0.6667, 0.3333, 0.2181], ["Si", 0.8333, 0.6667, 0.2181], ["Si", 0.8333, 0.1667, 0.2181], ["C", 0.1667, 0.6667, 0.2318], ["C", 0.3333, 0.0, 0.2318], ["C", 0.1667, 0.1667, 0.2318], ["C", 0.3333, 0.5, 0.2318], ["C", 0.5, 0.8333, 0.2318], ["C", 0.5, 0.3333, 0.2318], ["C", 0.6667, 0.6667, 0.2318], ["C", 0.8333, 0.0, 0.2318], ["C", 0.6667, 0.1667, 0.2318], ["C", 0.8333, 0.5, 0.2318], ["C", 0.0, 0.8333, 0.2318], ["C", 0.0, 0.3333, 0.2318], ["H", 0.1667, 0.6667, 0.2549], ["H", 0.3333, 0.0, 0.2549], ["H", 0.1667, 0.1667, 0.2549], ["H", 0.3333, 0.5, 0.2549], ["H", 0.5, 0.8333, 0.2549], ["H", 0.5, 0.3333, 0.2549], ["H", 0.6667, 0.6667, 0.2549], ["H", 0.8333, 0.0, 0.2549], ["H", 0.6667, 0.1667, 0.2549], ["H", 0.8333, 0.5, 0.2549], ["H", 0.0, 0.8333, 0.2549], ["H", 0.0, 0.3333, 0.2549], ["La", 0.6301, 0.5705, 0.7273], ["O", 0.6659, 0.322, 0.6307], ["La", 0.9014, 0.497, 0.9264], ["O", 0.8155, 0.8051, 0.7483], ["La", 0.2753, 0.8694, 0.6663], ["O", 0.1873, 0.3521, 0.9634], ["La", 0.4933, 0.6714, 0.6633], ["O", 0.7586, 0.1246, 0.758], ["O", 0.3601, 0.8413, 0.9133], ["La", 0.978, 0.5744, 0.7793], ["O", 0.3446, 0.8393, 0.8134], ["O", 0.7896, 0.2482, 0.9011], ["La", 0.818, 0.0392, 0.8596], ["O", 0.8857, 0.2871, 0.8274], ["La", 0.9953, 0.2375, 0.788], ["O", 0.6242, 0.0577, 0.6907], ["O", 0.8521, 0.3352, 0.6787], ["La", 0.1038, 0.4307, 0.6624], ["O", 0.0, 0.4131, 0.7457], ["O", 0.4135, 0.4607, 0.7533], ["O", 0.8362, 0.6865, 0.6262], ["La", 0.6068, 0.9693, 0.931], ["O", 0.7219, 0.7084, 0.6809], ["La", 0.2657, 0.1824, 0.8671], ["O", 0.3363, 0.6744, 0.9653], ["O", 0.8286, 0.1616, 0.9634], ["O", 0.5966, 0.0465, 0.8519], ["La", 0.535, 0.5718, 0.8693], ["La", 0.4393, 0.3423, 0.7931], ["O", 0.8185, 0.98, 0.9093], ["O", 0.9444, 0.526, 0.8673], ["O", 0.3188, 0.6615, 0.6296], ["La", 0.7079, 0.3118, 0.8619], ["O", 0.7417, 0.4676, 0.7593], ["O", 0.54, 0.8037, 0.7812], ["O", 0.6761, 0.8401, 0.6293], ["O", 0.1933, 0.1814, 0.8013], ["La", 0.5924, 0.0332, 0.7974], ["O", 0.3425, 0.6411, 0.8526], ["O", 0.6828, 0.3451, 0.9632], ["O", 0.4745, 0.9988, 0.9661], ["O", 0.6659, 0.8405, 0.9649], ["Zr", 0.3742, 0.6619, 0.8085], ["O", 0.9902, 0.5044, 0.6289], ["La", 0.7809, 0.7638, 0.9308], ["La", 0.9035, 0.9015, 0.6549], ["O", 0.8409, 0.1539, 0.6294], ["O", 0.1855, 0.9432, 0.8503], ["O", 0.8456, 0.6572, 0.9652], ["O", 0.5113, 0.5799, 0.816], ["O", 0.9996, 0.9947, 0.9621], ["La", 0.0612, 0.9128, 0.7221], ["O", 0.3125, 0.4377, 0.6887], ["La", 0.231, 0.9197, 0.9385], ["La", 0.716, 0.9355, 0.7246], ["Zr", 0.6926, 0.1645, 0.6543], ["O", 0.35, 0.3904, 0.9039], ["O", 0.0572, 0.2041, 0.8733], ["O", 0.2698, 0.0533, 0.6936], ["O", 0.4457, 0.1285, 0.7869], ["O", 0.1656, 0.3136, 0.6291], ["O", 0.9495, 0.7347, 0.811], ["O", 0.6214, 0.3901, 0.6957], ["La", 0.3611, 0.879, 0.8659], ["O", 0.507, 0.0064, 0.6306], ["La", 0.28, 0.558, 0.7308], ["O", 0.6942, 0.5102, 0.8995], ["O", 0.7582, 0.7846, 0.8548], ["O", 0.4994, 0.4951, 0.631], ["O", 0.5123, 0.718, 0.7156], ["O", 0.8318, 0.0093, 0.8087], ["O", 0.0214, 0.5161, 0.9661], ["La", 0.0071, 0.2019, 0.9296], ["O", 0.3207, 0.1465, 0.6291], ["O", 0.1232, 0.7905, 0.7581], ["O", 0.0126, 0.7703, 0.9125], ["La", 0.952, 0.7439, 0.863], ["O", 0.3221, 0.1504, 0.9647], ["Zr", 0.3336, 0.5459, 0.9329], ["La", 0.822, 0.5434, 0.6634], ["La", 0.7489, 0.7724, 0.7985], ["O", 0.0129, 0.774, 0.683], ["O", 0.3571, 0.1026, 0.9034], ["La", 0.496, 0.3213, 0.9327], ["O", 0.932, 0.0146, 0.6979], ["O", 0.4936, 0.3337, 0.8469], ["O", 0.1434, 0.8371, 0.627], ["O", 0.1777, 0.5058, 0.7972], ["O", 0.1371, 0.4729, 0.9119], ["O", 0.235, 0.6521, 0.6882], ["La", 0.2023, 0.95, 0.7984], ["La", 0.384, 0.2797, 0.6699], ["O", 0.4891, 0.506, 0.9624], ["La", 0.0984, 0.4393, 0.8615], ["La", 0.7573, 0.2978, 0.7269], ["O", 0.5209, 0.6906, 0.9122]]}, "definitions": "The barrier for holes is the channel's valence edge less the insulator's, and that for electrons is the insulator's conduction edge less the channel's. By our own rule, the glass's valence edge passes over one filled level for every 20 anions, which in oxides usually puts it 0.2 to 0.7 eV under the highest, and with nitrogen can put it further. Its conduction edge passes over up to as many empty levels that are spread over fewer than ten atoms.", "run_times": ["r²SCAN and HSE06 on the channel's crystal (8 atoms): 8 s on 16 vCPUs (Intel Xeon).", "melt, quench and vibrations of the glass with PET-MAD, 6 runs (92 atoms): 1,346 to 2,226 s each on 4 vCPUs (AMD EPYC).", "r²SCAN relaxation of the glass in the DFT code, 6 runs (92 atoms): 296 to 988 s each on 16 vCPUs (AMD EPYC, Intel Xeon).", "levels of the glass in the DFT code, once with HSE06 and twice with dielectric-dependent PBE0, 6 runs (92 atoms): 270 to 587 s each on 16 vCPUs (AMD EPYC, Intel Xeon).", "melt and quench of the insulator on the channel with PET-MAD, 10 runs (264 atoms): 1,138 to 2,673 s each on 16 vCPUs (AMD EPYC).", "r²SCAN relaxation of the stack in the DFT code, 10 runs (360 atoms): 321 to 1,353 s each on 16 vCPUs (Intel Xeon)."]}